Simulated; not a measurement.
{"formula": "CoNi2Rh9", "space_group": "P4/mmm", "property": "electric field gradients and quadrupole couplings", "method": {"name": "r²SCAN", "program": "our DFT code", "known_error": "In our tests on 74 crystals, none a known magnet or with a U, 83 quadrupole couplings lay typically 10% from the measured ones, but small ones can be far off, and in four salts with nearly degenerate d orbitals Fe's Mössbauer splittings were mostly 1.6 to 3 times too large."}, "notes": ["The gradients are for atoms at rest. Vzz is the tensor's principal value of largest size. A coupling is the size of eQVzz/h, for the isotope's tabulated quadrupole moment Q (Stone, IAEA, INDC(NDS)-0833, 2021). A site's number counts its element's sites in the structure's order.", "The gradient at Ni is less sure than the known error says. In our repeats of gradients over 0.3 × 10²¹ V/m² that passed our other checks, our DFT code's and VASP's sizes differed by over a quarter at 17 of 48 sites of Ni and 12 of 44 of Ir, against 4% of all others.", "The gradients are those of the magnetic state, whose order, uneven filling of the orbitals or slight distortion can give a site a gradient or an asymmetry that the structure's symmetry forbids. Where it makes a site's atoms differ, the largest is given. An NQR line leaves out the hyperfine field of that order, which would split it.", "The remaining notes are on the crystal's structure and ground state.", "r²SCAN puts the magnetic metals Cr, Fe and Co too low in energy beside many of their compounds, so one that has been made can seem unstable, most of all where that element is among its competing phases.", "r²SCAN can give a metal moments that are too large, or that the real one lacks, and can choose the wrong order."], "caution": "Some of these results are doubtful; see the notes after them.", "structure": {"cell": {"a": 3.757, "c": 11.206}, "sites": [["Co", "1a", 0, 0, 0], ["Ni", "2g", 0, 0, 0.3342], ["Rh", "1c", 0.5, 0.5, 0], ["Rh", "2e", 0, 0.5, 0.5], ["Rh", "2h", 0.5, 0.5, 0.3333], ["Rh", "4i", 0, 0.5, 0.166]], "relaxed_in": "r²SCAN", "starting_structure": "a calculated one from the Alexandria database"}, "values": {"sites": {"Co": {"Vzz_1e21_V_per_m2": 3.44, "asymmetry": 0.0, "Vzz_axis": "along c", "isotope": "59Co", "quadrupole_coupling_size_MHz": 35.0, "highest_NQR_line_MHz": 7.49}, "Ni": {"Vzz_1e21_V_per_m2": 0.03}, "Rh1": {"Vzz_1e21_V_per_m2": 0.62, "asymmetry": 0.0}, "Rh2": {"Vzz_1e21_V_per_m2": 0.42, "asymmetry": 0.28}, "Rh3": {"Vzz_1e21_V_per_m2": 0.49, "asymmetry": 0.0}, "Rh4": {"Vzz_1e21_V_per_m2": null}}}, "ground_state": {"method": "r²SCAN", "program": "our DFT code", "energy_above_hull_meV_per_atom": 24, "magnetic_order": "ferromagnetic"}, "notes_on_the_results": {"notes": ["In 10²¹ V/m², Vzz comes out as +0.12 (asymmetry 0.75) at Rh4. That isn't given as a value, since it changes much with the k-points.", "By Löwdin's projections, Co's d orbitals hold 7.54 electrons, and dxy + dx²−y² − (dxz + dyz)/2 − dz² is +0.13, with z along the axis of Vzz. These counts move charge from anions to cations, so they compare only between sites with like neighbours, and to about 0.03 electron. A positive imbalance makes Vzz more positive, but uneven p orbitals, which aren't counted, often outweigh it.", "At Ni, Rh1, Rh2 and Rh3, a coarser mesh of k-points may change the gradient by up to a quarter, or by 0.04 × 10²¹ V/m² where it is small.", "At Ni the asymmetry comes out as 0.00, and 61Ni's coupling and highest NQR line as 0.124 and 0.062 MHz. Only Vzz is given as a value, and it shows only that the gradient is near zero, since in a metal so small a one may be mostly the k-mesh's noise."]}, "run_times": {"this_property": ["Our DFT code, r²SCAN single point with electric field gradients, 2 runs (12 atoms, spin-polarised): 71 s (588 k-points) and 2.8 min (1,152 k-points) on 16 vCPUs (Intel Xeon).", "Our DFT code, r²SCAN single point (12 atoms, 588 k-points, spin-polarised): 69 s on 16 vCPUs (Intel Xeon).", "Together these used 82 vCPU-minutes."]}}